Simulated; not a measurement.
{"property": "capture of carriers at a defect's level", "host": "Hf₀.₅Zr₀.₅O₂ in hafnia's polar orthorhombic form, with Hf and Zr in alternate (001) planes", "formula": "HfZrO4", "space_group": "Pc", "defect": "N on a site of O next to Ta on a site of Hf", "symbol": "N_O–Ta_Hf", "level": "(+3/+2)", "lies_on": "site 2 of O's 4 kinds (2 Hf and 1 Zr at a mean 2.11 Å in the crystal)", "method": "Every value is calculated by DFT, and not measured, in our plane-wave PAW DFT code. Each is under its method's name: the screened hybrid HSE06; DD-r²SCAN, which is r²SCAN with a share of 1/ε∞ = 0.205 of unscreened exact exchange; the middle-range hybrid HISS; or plain r²SCAN, whose gap is too narrow. The cell has 144 sites, on r²SCAN's lattice, with one mean-value k-point and smooth cutoffs centred on 510 eV (HSE06 and HISS) and 540 eV (DD-r²SCAN and r²SCAN). Each charge's start came from a search of many sites, shapes and spins in r²SCAN and HSE06, on an earlier build. HSE06 relaxed those starts. To find two states that a downhill path joins, one charge's structure is then given the other charge and relaxed. Each method relaxed both states at those spins, and followed each along the line through the minima, with closed shells kept unpolarised. Lower electronic states were searched for at both minima's structures, and not at the other points. The points take a looser SCF tolerance than the default, which moved a test's energy by under 0.2 meV. Where the carrier leaves its orbital on the defect, the difference of the two curves is extended as a straight line. Levels have Kumagai and Oba's correction (Phys. Rev. B 89, 195205), and count from that method's own band edges. The ions beyond the cell are added, as a second vibration that a point charge displaces, to the relaxation energies, Huang–Rhys factors, light, barriers and cross-sections. Cross-sections follow Alkauskas, Yan and Van de Walle (Phys. Rev. B 90, 075202), on each method's anharmonic curves. All take HSE06's electron–phonon coupling with the bands within 26 meV of the edge, uncorrected for the cell's charge, and a point charge's Sommerfeld factor at HSE06's harmonic mean mass. That analysis is by our own code. There is no spin–orbit coupling, dispersion term, vibrational entropy or narrowing of the gap by vibrations.", "lab_check": {"result": "This kind missed most of the marks that were set before it was compared with measurements. Only its levels passed. The figures are HSE06's, mostly for Si, Ge and GaN, and no gate oxide or silicon nitride was checked.", "levels": "Passed in HSE06 and DD-r²SCAN, and missed in the other two. 55 of 57 were found, and missed by 0.13 eV on average (10% of the gap), and by up to 0.67. DD-r²SCAN's missed by 0.13, HISS's by 0.18 and r²SCAN's by 0.28. Differences within a host missed by 0.14 eV, which is 90% of their mean size, though those over 0.2 eV had the right sign in 93% of pairs. The only three in oxides (Ga₂O₃ and ZnO) were all about 0.4 eV too shallow (34 to 71% of their depth). HSE06's gaps of GaN and AlN are 8% too narrow, and the other hybrids' 5 to 16% too wide. Oxides' gaps may be further off.", "relaxation_energies": "Missed. 20 were too large by 0.17 eV on average (53% of the measured mean), as an offset and not a factor, and the other hybrids' were larger still. In GaN about 0.07 eV of that comes from how the measured ones are defined. Changes within a host were good to 28%, and those over 0.1 eV had the right sign in 96% of pairs. Ten phonon energies were 37% too low, largely as they leave out the ions beyond the cell.", "light": "Missed. All 16 energies were too low, by 0.45 eV on average (17%; DD-r²SCAN's missed by 12% and HISS's by 11%) and by up to 1.3 in ZnO, though changes over 0.2 eV within a host all had the right sign. Ten widths in GaN were within 11% on average, but their order was unreliable.", "cross_sections": "Missed badly. 30 of 44 got a value. The 16 that release under three times their relaxation energy were off by a median factor of 10, and by up to 10⁵. The other 14 were off by a median factor of about 6,000, and by up to 10¹⁰ or more, nearly all too low, as were all 7 at attractive centres.", "barriers": "Missed. The cross-sections' own had a value for only 11, which missed by 0.02 eV on average, or as much as their size. Of the 16 classical barriers on the curves, 8 were under 0.1 eV, and the rest were 0.12 to 2.3 eV. So a high barrier or a small cross-section here doesn't show that the real capture is slow."}, "known_error": "A random sample, of 69 levels of 25 defects, was repeated in HSE06 in a cell about twice as large, at one k-point. In gaps over 2 eV the levels moved by 0.3% of the gap on average, the relaxation energies by 1.5% of their mean and the barriers by 5% of theirs. In narrower gaps those were 1.3%, 7% and 27%, the last mostly in a few cases. Cross-sections typically moved under twofold, but at worst by over 10⁵ (in Ge). By the later, fuller set of those repeats, about one in nine distances between the minima, and one in seven Huang–Rhys factors, moved by 10% or more. Searching 26 crossings in all coordinates changed their barriers by about 20% of their mean, and lowered 5 by over 0.1 eV. In a small cell, VASP's HSE06 repeated 172 sums of the two relaxation energies to 0.3% of their mean in the wider gaps, and to 0.5% in the narrower. In one more it ended in another electronic state, and was 55% higher. A barrier that rests on an extended curve is rough. Searching 61 defects again, with three times the random moves, found a lower state at 7 of their 183 stable charges (4%).", "definitions": "Q is the mass-weighted distance along the straight line from the higher charge's minimum (x = 0) to the lower's (x = 1). A charge's relaxation energy is its energy at the other's structure above its own minimum. Its phonon energy is from the cell's curvature along Q about that minimum, and its Huang–Rhys factor counts the phonons in its relaxation. A barrier on the curves is the least classical energy at which the two states meet, with the carrier at its band's edge. Tunnelling or a crossing off the line can make a real activation energy far lower, and a repulsive centre's field adds to it. Marcus's is (released − λ)²/4λ, for the mean relaxation energy λ, where the two are within twofold. A capture is inverted if it releases more than the final charge's relaxation energy. Light's energies are vertical ones, between the level and that band's edge. They're given where they lie in the gap and both charges keep the carrier on the defect, and don't show that it glows. A width is at half height, for a Gaussian. It takes one vibration along the line for all those in the cell, and so is narrower than they would give wherever soft and stiff ones both take part. A cross-section is for direct capture by many phonons alone, into one final structure, and is the coefficient over √(3kT/m), with the density-of-states mass. It leaves out capture through excited or hydrogen-like states, other vibrations, Auger capture and light, so a real one can be far larger. The carrier is taken to be in its band, though many oxides trap holes by themselves. A host's atom between the sites, with an empty site beside it, has sometimes just swung aside by about 1 Å, with its bonds whole. A small v is a vacancy.", "notes_with_values_in_HSE06_unless_they_name_another_method": ["In this host HSE06 traps a hole with no defect, about 0.35 eV from its band's edge. So a defect binds one only by as much as its level is deeper than that.", "Some of these results are doubtful; see the notes after them."], "band_gap_eV": {"HSE06": 5.62, "DD-r²SCAN": 6.33, "HISS": 6.49, "r²SCAN": 4.47}, "level_above_valence_band_eV": {"HSE06": 1.67, "DD-r²SCAN": 2.06, "HISS": 2.25, "r²SCAN": 0.91}, "distance_between_the_minima_u½Å": {"HSE06": 2.46, "DD-r²SCAN": 2.52, "HISS": 2.5, "r²SCAN": 2.47}, "longest_move_of_an_atom_Å": {"HSE06": 0.14, "DD-r²SCAN": 0.16, "HISS": 0.14, "r²SCAN": 0.17}, "part_of_each_relaxation_energy_from_ions_beyond_the_cell_eV": 0.29, "states": [{"charge": 3, "net_spin_μB": 1, "structure_in_HSE06": "One Ta lies 0.38 Å from a 7-fold site of Hf, with 6 O at 1.91 to 2.27 Å and 1 N at 2.04 Å. One N lies between the sites, with 1 O at 1.36 Å, 1 Ta at 2.04 Å and 1 Zr at 2.28 Å. A 3-fold site of O is empty, 2.37 Å from the Ta and 1.03 Å from the N. Those two atoms are 2.04 Å apart.", "relaxation_energy_eV": {"HSE06": 1.23, "DD-r²SCAN": 1.27, "HISS": 1.34, "r²SCAN": 1.1}, "phonon_energy_meV": {"HSE06": 37, "DD-r²SCAN": 37, "HISS": 38, "r²SCAN": 36}, "Huang_Rhys_factor": {"HSE06": 29.0, "DD-r²SCAN": 30.0, "HISS": 31.0, "r²SCAN": 26.0}}, {"charge": 2, "net_spin_μB": 0, "structure_in_HSE06": "One Ta lies on a 7-fold site of Hf, with 1 N at 1.92 Å and 6 O at 1.95 to 2.20 Å. One N lies 0.89 Å from a 3-fold site of O, with 1 O at 1.49 Å, 1 Ta at 1.92 Å and 1 Zr at 2.21 Å. Those two atoms are 1.92 Å apart.", "relaxation_energy_eV": {"HSE06": 1.23, "DD-r²SCAN": 1.26, "HISS": 1.32, "r²SCAN": 1.15}, "phonon_energy_meV": {"HSE06": 36, "DD-r²SCAN": 36, "HISS": 37, "r²SCAN": 34}, "Huang_Rhys_factor": {"HSE06": 30.0, "DD-r²SCAN": 31.0, "HISS": 31.0, "r²SCAN": 29.0}}], "electron_capture": {"reaction": "N_O–Ta_Hf(+3) + e⁻ → N_O–Ta_Hf(+2)", "centre": "attractive", "energy_released_eV": {"HSE06": 3.95, "DD-r²SCAN": 4.27, "HISS": 4.25, "r²SCAN": 3.56}, "Marcus's_barrier_eV": {"HSE06": 1.51, "DD-r²SCAN": 1.77, "HISS": 1.59, "r²SCAN": 1.32}, "emitted_light_eV": {"HSE06": 2.73, "DD-r²SCAN": 3.01, "HISS": 2.93, "r²SCAN": 2.41}, "its_width_at_0_K_eV": {"HSE06": 0.56, "DD-r²SCAN": 0.57, "HISS": 0.58, "r²SCAN": 0.54}, "absorbed_light_that_frees_the_carrier_eV": {"HSE06": 5.18, "DD-r²SCAN": 5.54, "HISS": 5.59}, "doubts_on_the_cross_section": "In HSE06 the capture releases over three times its relaxation energy, where one vibration gives far too little, and other routes usually take over. An attractive centre often captures much faster through its hydrogen-like states.", "direct_multiphonon_cross_section_at_300_K_cm²": {"HSE06": "under 1e-24", "DD-r²SCAN": "under 1e-24", "HISS": "under 1e-24", "r²SCAN": "under 1e-24"}, "in_HSE06": {"coupling_eV_per_u½Å": 0.015, "coupling_taken_at": "N_O–Ta_Hf(+2)", "Sommerfeld_factor_at_300_K": 28.0}}, "hole_capture": {"reaction": "N_O–Ta_Hf(+2) + h⁺ → N_O–Ta_Hf(+3)", "centre": "repulsive", "energy_released_eV": {"HSE06": 1.67, "DD-r²SCAN": 2.06, "HISS": 2.25, "r²SCAN": 0.91}, "barrier_on_the_curves_eV": {"HSE06": 0.04, "r²SCAN": 0.01}, "Marcus's_barrier_eV": {"HSE06": 0.04, "DD-r²SCAN": 0.12, "HISS": 0.16, "r²SCAN": 0.01}, "emitted_light_eV": {"HSE06": 0.44, "DD-r²SCAN": 0.79, "HISS": 0.9}, "its_width_at_0_K_eV": {"DD-r²SCAN": 0.56, "HISS": 0.59}, "absorbed_light_that_frees_the_carrier_eV": {"HSE06": 2.89, "DD-r²SCAN": 3.33, "HISS": 3.57, "r²SCAN": 2.06}, "doubts_on_the_cross_section": "With the coupling at N_O–Ta_Hf(+2) instead, HSE06 gives 1.5e-19 cm².", "direct_multiphonon_cross_section_at_300_K_cm²": {"HSE06": 1.9e-18, "DD-r²SCAN": 2.2e-19, "HISS": 1e-19, "r²SCAN": 3.7e-18}, "its_range_among_the_hybrids_in_decades": 1.3, "in_HSE06": {"coupling_eV_per_u½Å": 0.024, "coupling_taken_at": "N_O–Ta_Hf(+3)", "Sommerfeld_factor_at_300_K": 0.00048, "coefficient_at_300_K_cm³_per_s": 1.4e-11, "cross_section_cm²": {"150 K": 1.4e-19, "450 K": 6.4e-18}, "its_activation_energy_near_300_K_eV": 0.09}}, "agreement_between_methods": {"the_level_lies": {"in the gap's lower half": "HSE06, DD-r²SCAN, HISS and r²SCAN"}, "the_lower_barrier_on_the_curves_is": {"the hole's": "HSE06, DD-r²SCAN, HISS and r²SCAN"}, "the_electron's_capture_is": {"inverted": "HSE06, DD-r²SCAN, HISS and r²SCAN"}, "the_hole's_capture_is": {"inverted": "HSE06, DD-r²SCAN and HISS", "not inverted": "r²SCAN"}, "range_of_λ_among_the_hybrids_as_percent_of_its_mean": 8}, "atoms_in_HSE06": {"orbital_that_takes_the_carrier": "By Löwdin's projections at x = 0.5 and one k-point, which can make like atoms differ, it has 59% on N1 (mostly p), 12% on O1 (mostly p) and 9% on Ta1 (mostly d), and 1% on the half of the atoms that is furthest from the defect.", "bonds_and_near_distances_that_change_most_Å_from_+3_to_+2": ["O1–N1 1.360 → 1.489", "Ta1–N1 2.042 → 1.918", "Zr2–O11 3.012 → 3.103", "Zr1–O1 3.014 → 2.939", "O5–Ta1 2.021 → 2.087", "O1–Ta1 2.269 → 2.205"], "columns": "atom | place at x = 0, in Å from the defect's middle | move to x = 1, in Å | moments at x = 0 and 1, in μB | Bader charges likewise", "nearest_atoms": ["Ta1 | 0.26 -1.25 0.66 | -0.02 0.09 -0.06 | 0.03 0.00 | 3.01 2.96", "N1 | 0.36 0.48 -0.42 | -0.14 0.01 0.03 | 0.64 0.00 | -0.47 -0.88", "O1 | 1.69 0.25 -0.26 | 0.00 0.02 -0.01 | 0.17 0.00 | -0.87 -0.96", "O2 | -1.05 -2.02 1.81 | -0.03 0.05 -0.03 | 0.00 0.00 | -1.32 -1.34", "O3 | 1.55 -2.32 1.74 | 0.00 0.03 -0.02 | 0.00 0.00 | -1.34 -1.36", "O4 | 1.31 -2.23 -0.73 | -0.01 0.00 -0.02 | 0.00 0.00 | -1.35 -1.36", "O5 | 0.77 -0.02 2.19 | 0.00 -0.01 0.09 | 0.02 0.00 | -1.33 -1.34", "O6 | -1.25 -1.82 -0.66 | -0.03 -0.06 -0.03 | 0.01 0.00 | -1.36 -1.37", "Zr1 | 0.03 1.84 -2.22 | 0.01 -0.05 0.05 | 0.01 0.00 | 2.72 2.72", "O7 | -1.29 2.89 -0.79 | -0.01 0.05 0.00 | 0.01 0.00 | -1.40 -1.40", "Hf1 | -2.51 1.85 0.55 | 0.04 -0.01 0.00 | 0.01 0.00 | 2.76 2.76", "O8 | 0.88 0.10 -2.87 | 0.03 0.01 -0.06 | 0.04 0.00 | -1.33 -1.34", "O9 | 1.36 2.80 -0.83 | 0.00 0.02 0.00 | 0.01 0.00 | -1.38 -1.38", "O10 | -3.15 0.14 -0.28 | 0.02 -0.01 0.02 | 0.00 0.00 | -1.38 -1.38", "Zr2 | -0.04 -3.40 3.15 | -0.01 0.05 -0.05 | 0.00 0.00 | 2.75 2.75", "O11 | 1.98 -4.92 4.78 | 0.02 -0.02 0.03 | 0.00 0.00 | -1.38 -1.38"]}, "curves_in_HSE06": {"columns": "x | Q in u½Å | the cell's energy in eV above its own minimum, of N_O–Ta_Hf(+3) | of N_O–Ta_Hf(+2). Brackets mark a point that the curve leaves out, as one charge's electrons are changing their state there or before it, and a dash one that wasn't obtained.", "points": ["-1.54 | -3.78 | 2.613 | 6.126", "-1.14 | -2.82 | 1.411 | 4.366", "-0.76 | -1.87 | 0.609 | 2.935", "-0.38 | -0.93 | 0.146 | 1.789", "0.00 | 0.00 | 0.000 | 0.939", "0.25 | 0.62 | 0.062 | 0.527", "0.50 | 1.23 | 0.244 | 0.234", "0.75 | 1.85 | 0.540 | 0.058", "1.00 | 2.46 | 0.943 | 0.000", "1.39 | 3.41 | 1.755 | 0.139", "1.80 | 4.44 | (2.621) | 0.599", "2.23 | 5.49 | – | 1.397", "2.68 | 6.60 | – | 2.592"]}, "host_crystal": {"primitive_cell_Å": ["0.0000 5.0511 0.0000", "-0.0077 0.0000 5.0781", "5.2654 0.0000 -0.0080"], "supercell_matrix": [[-2, 1, -1], [1, -2, -1], [-1, -2, 1]], "nearest_image_Å": 12.5, "means_over_directions_in_r²SCAN": {"optical_permittivity": 4.88, "static_permittivity": 23.6, "mean_longitudinal_optical_phonon_meV": 83}, "masses_of_one_band_and_valley_in_HSE06": {"electron": {"density_of_states": 1.8, "harmonic_mean": 1.8}, "hole": {"density_of_states": 2.5, "harmonic_mean": 1.7}}}, "notes_on_the_results": {"notes_with_values_in_HSE06_unless_they_name_another_method": ["In N_O–Ta_Hf(+3), N has left its site.", "This N_O–Ta_Hf(+2) lies 0.08 eV above the lowest that was found at that charge, and so is metastable. The level between the two charges' lowest states is at 1.59 eV from the valence band's edge.", "In the search for starts this pair at +3 lay above its separated parts at every Fermi level, so there it isn't bound, and would last only while they can't move."]}, "run_times": ["HSE06 relaxation and search for lower electronic states in our DFT code, 4 runs (144 atoms): 30 to 46 s each on one H100.", "HSE06 in our DFT code: both charges' relaxations, the points of both curves, and the searches for lower electronic states (144 atoms): 215 s on one H100.", "HSE06 relaxation of the perfect supercell, and band edges in the primitive cell, in our DFT code (144 atoms): 24 s on one H200.", "HSE06 electron–phonon couplings with the band edges in our DFT code (144 atoms): 146 s on one H100.", "DD-r²SCAN in our DFT code: both charges' relaxations, the points of both curves, and the searches for lower electronic states (144 atoms): 263 s on one H100.", "DD-r²SCAN relaxation of the perfect supercell, and band edges in the primitive cell, in our DFT code (144 atoms): 24 s on one H200.", "HISS in our DFT code: both charges' relaxations, the points of both curves, and the searches for lower electronic states (144 atoms): 349 s on one H100.", "HISS relaxation of the perfect supercell, and band edges in the primitive cell, in our DFT code (144 atoms): 34 s on one H200.", "r²SCAN in our DFT code: both charges' relaxations, the points of both curves, and the searches for lower electronic states (144 atoms): 1,005 s on 32 vCPUs (AMD EPYC 9755).", "r²SCAN relaxation of the perfect supercell, and band edges in the primitive cell, in our DFT code (144 atoms): 17 s on 32 vCPUs (AMD EPYC)."]}